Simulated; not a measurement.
{"formula": "K2LaYTe4", "space_group": "P2/m", "property": "band gap", "method": {"name": "HSE06, without phonons or spin–orbit coupling, but for the values that name the coupling", "program": "dft", "known_error": "In our tests on 150 semiconductors to which it gave 1 to 4 eV, HSE06 missed the measured gap by 0.3 eV on average, and was up to about 1 eV too narrow in ionic ones."}, "notes": ["The change that spin–orbit coupling makes to the gap is from HSE06 made self-consistent with it.", "In our tests on 16 gaps under 4 eV, HSE06 with the coupling was 0.2 eV narrower than measured on average, and it can be 1 eV narrower in an ionic crystal.", "Coordinates of k are in the reciprocal axes of the conventional cell."], "structure": {"cell": {"a": 7.929, "b": 4.573, "c": 8.515, "beta": 108.04}, "sites": [["K", "1a", 0, 0, 0], ["K", "1e", 0.5, 0.5, 0], ["La", "1f", 0, 0.5, 0.5], ["Y", "1g", 0.5, 0, 0.5], ["Te", "2m", 0.2498, 0, 0.7185], ["Te", "2n", 0.2718, 0.5, 0.2864]], "relaxed_in": "r²SCAN+rVV10", "starting_structure": "a calculated one from the Alexandria database"}, "values": {"band_gap_eV": 2.05, "gap_type": "indirect, but nearly direct", "valence_top_at": "Γ", "conduction_bottom_at": "zone-boundary point k = (0.5, 0.5, −0.5)", "least_direct_gap_eV": 2.06, "least_direct_gap_at": "Γ", "band_gap_with_spin_orbit_eV": 1.75, "least_direct_gap_with_spin_orbit_eV": 1.76}, "ground_state": {"method": "r²SCAN+rVV10", "program": "dft", "energy_above_hull_meV_per_atom": 7, "band_gap_eV": 1.72, "band_gap_with_spin_orbit_eV": 1.46, "magnetic_order": "none"}, "run_times": {"this_property": ["HSE06 single point with band energies, 2 runs (8 atoms): 6 s (12 k-points, bands at 1 k-point) and 18 s (45 k-points, bands at 5 k-points) on 16 vCPUs (AMD EPYC).", "HSE06+SOC single point with band energies (8 atoms, 12 k-points, bands at 1 k-point): 47 s on 16 vCPUs (AMD EPYC).", "Together these used 19 vCPU-minutes."]}}